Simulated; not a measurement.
{"formula": "ZnAlPSe", "space_group": "R3m", "property": "point defect", "of": {"defect": "O on P's site"}, "method": {"name": "r²SCAN supercell at one k-point, searched from several starting structures in PBEsol, corrected for its size, and set against HSE06's band edges", "program": "VASP 6.6.1, with our DFT code for the band edges and the permittivity, and pydefect 0.10.1 for the correction"}, "notes": ["Charges from +1 to −1 were calculated, in a supercell of 48 atoms whose images lie 10.4 Å apart. There, at one mean-value k-point, away from Γ, VASP relaxed eleven defect structures with PBEsol, and then, with r²SCAN, the best at each charge that the defect held. A relaxation stops, often at its first step in the second functional, once it is predicted to gain under 4 meV more in the first or 8 meV in the second, and that gain is counted. One that runs out of steps may have up to 50 meV left. The size correction (after Kumagai and Oba) uses a static permittivity of 9.4 to 9.6 by axis.", "O₂ is taken as no richer than at 1000 K and 1 bar, and all else is at 0 K.", "The remaining notes are on the crystal's structure and ground state.", "The gap in r²SCAN is typically 20 to 30% too narrow, by our tests."], "caution": "Some of these results are doubtful; see the notes after them.", "values": {"host_band_gap_eV": 2.91, "stable_charges": [1, -1], "transition_levels": [{"charges": "+1/-1", "above_valence_band_eV": 1.79, "below_conduction_band_eV": 1.12}], "formation_energy_with_fermi_level_at_valence_band_top_eV": {"+1": 1.12, "-1": 4.71}, "formation_energy_with_fermi_level_in_mid_gap_eV": 2.58, "growth_for_these_energies": {"favours_the_defect": "most", "chemical_potentials_from_elements_at_0_K_eV": {"O": -5.47, "P": -1.42}, "in_equilibrium_with": ["the phases into which the crystal would decompose, in its place", "elemental Zn", "solid AlP from the Materials Project", "solid ZnSe from the Materials Project", "solid Al₂O₃ from the Materials Project", "solid ZnAl₂Se₄ from the Materials Project"]}}, "structure": {"cell": {"a": 3.924, "c": 19.337}, "sites": [["Zn", "3a", 0, 0, 0], ["Al", "3a", 0, 0, 0.4908], ["P", "3a", 0, 0, 0.1207], ["Se", "3a", 0, 0, 0.617]], "relaxed_in": "r²SCAN", "starting_structure": "a calculated one, made by putting other elements into a structure from the Materials Project or the Crystallography Open Database and relaxing it with the learned potential PET-OMat"}, "ground_state": {"method": "r²SCAN", "program": "our DFT code", "energy_above_hull_meV_per_atom": 9, "magnetic_order": "none"}, "notes_on_the_results": {"notes": ["Aligned by the mean electrostatic potential, HSE06's valence-band top lies 0.33 eV below r²SCAN's, and its conduction-band bottom 0.10 eV above r²SCAN's, whose gap is 2.49 eV with the supercell's settings. Unless it is said below, a deep level stays put while those edges move, so its depth changes by that edge's shift.", "The level (+1/−1) takes more than one electron at once (negative U), and there the charge 0 lies 0.16 eV higher with its electron self-trapped (and its self-interaction taken out).", "At a charge of +1, it has 3 Al at 1.95 Å, where P had 1 Zn at 2.33 Å and 3 Al at 2.37 Å (of which 1 Zn is now 3.63 Å away), and lies 0.5 Å off the site, and one Zn atom has moved 0.8 Å away from the defect's site. At a charge of −1, it has 2 Al at 1.75 Å, where P had 1 Zn at 2.33 Å and 3 Al at 2.37 Å (of which 1 Zn is now 2.69 Å away and 1 Al is now 3.11 Å away), and lies 1.0 Å off the site, and one Zn atom has moved 1.0 Å off its site.", "These energies put the crystal 9 meV per atom above its competing phases of other formulas, which is within the functional's error, so it is taken as level with them, which narrows the chemical potentials' range or fixes them.", "The following capture's numbers are only for information, and aren't settled, since one of its two states is never stable. At a charge of 0 the defect can capture a hole from the valence-band top, which frees 1.95 eV. The atoms then move, by 6.1 amu^½ Å in mass-weighted distance, and give 0.70 eV to phonons, so the emission peaks at 1.25 eV. Of that relaxation, 0.09 eV is the correction for the cell's size, mostly for the ions' polarisation beyond it. The motion and its forces are only those within the cell. By the forces that set off that motion, the phonons' mean energy is 28 meV, and so the Huang–Rhys factor is 25. That makes the band 0.33 eV wide at half its height in the cold, and 0.47 eV at 300 K. The two states' parabolas cross 0.56 eV up, which is the classical barrier to capture without light. Any error in HSE06's gap passes into these energies. This capture is at the level (+1/0), 1.95 eV above the valence-band top and 0.96 eV below the conduction-band bottom. That isn't among the levels above, since the state at a charge of 0 misses being stable by 0.16 eV where it comes nearest. In that state the electron traps itself. 35% of its orbital is on one Zn, with 13% on one O and 23% in all on three Se nearby. The Zn's 3 bonds to Se, of 2.36 Å, lengthen by 0.10 Å. The Zn moves 0.71 Å relative to those neighbours.", "With the Fermi level at the valence-band top, the formation energy is 3.08 eV at a charge of 0. By these runs that charge is never stable.", "Only the nearest neighbours are listed, so longer bonds may be left out. HSE06 often makes so wide a gap too narrow, by a few tenths of an eV or, in the widest, by over 2 eV, so levels may lie further from one edge or both than is given, and one just inside the true gap may be missed. The edges' error also passes into the formation energies of charged states, and of those with a shallow or localised carrier."], "on_the_method": {"known_error": "Twenty donors' levels were 0.15 eV from measured ones on average, but the seven deeper than 0.1 eV were 0.4 off and the worst 1.4; formation energies were 0.5 eV off for Schottky and Frenkel pairs, nearly all in halides, and a like calculation of neutral oxygen vacancies was 0.8 eV off."}}, "run_times": {"this_property": ["Our DFT code, r²SCAN single point (4 atoms, 108 k-points): 4 s on 4 vCPUs (Intel Xeon 6975P-C).", "Our DFT code, HSE06 single point (4 atoms, 108 k-points): 13 s on 16 vCPUs (AMD EPYC).", "Our DFT code, r²SCAN single point with band energies (4 atoms, 256 k-points, bands at 4 k-points): 7 s on 4 vCPUs (AMD EPYC).", "Our DFT code, r²SCAN DFPT Γ-point phonons, permittivity and Born charges with their ground state (4 atoms, 196 k-points, further k-points of its own for the field's response): 34 s on 4 vCPUs (AMD EPYC).", "pydefect, finite-size charge corrections, 14 runs: 2 to 3 s each on 4 vCPUs (AMD EPYC), summing to 33 s.", "Its runs, timed or not, include those on the perfect crystal, and any on an element, but not those behind its hull of competing phases."]}}